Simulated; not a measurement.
{"formula": "IrAl6Si2", "space_group": "P-62m", "property": "Bader charges", "method": {"name": "r²SCAN, with Bader's analysis of the density", "program": "our DFT code", "known_error": "In our tests on over 100 crystals, our DFT code's and VASP's mean charges of an element differed by 0.01 e in the median, and by about 0.3 e at most, in perchlorates, where our DFT code's match a calculation with all the electrons."}, "notes": ["Sites are numbered by element in the order of the structure's list, and are given only where an element's atoms differ by 0.05 e or more.", "A Bader charge is not an oxidation state: in a salt it's usually smaller, and in an alloy it also counts how the atoms share the space.", "Our own script averages the atoms' charges, and gives any maximum of the density on a bond between two like atoms of a non-metal or metalloid to those atoms.", "Electrons between the atoms, as in an electride, count as an atom's unless the density has a maximum there.", "The values leave out spin–orbit coupling."], "structure": {"cell": {"a": 6.659, "c": 3.735}, "sites": [["Ir", "1a", 0, 0, 0], ["Al", "3f", 0.3839, 0, 0], ["Al", "3g", 0.7428, 0, 0.5], ["Si", "2d", "1/3", "2/3", 0.5]], "relaxed_in": "r²SCAN", "starting_structure": "a calculated one from the Alexandria database"}, "values": {"mean_charges_e": {"Ir": -5.0, "Al": 1.69, "Si": -2.56}, "charges_of_unlike_sites_e": {"Al1": 1.45, "Al2": 1.92}, "mean_basin_volumes_Å3": {"Ir": 36.9, "Al": 8.2, "Si": 28.7}}, "ground_state": {"method": "r²SCAN", "program": "our DFT code", "energy_above_hull_meV_per_atom": 70, "magnetic_order": "none"}, "run_times": {"this_property": ["Our DFT code, r²SCAN single point with Bader charges (9 atoms, 832 k-points): 27 s on 4 vCPUs (AMD EPYC)."]}}